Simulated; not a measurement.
{"formula": "Sr8MgMn6O20", "space_group": "P1", "property": "effective masses", "method": {"name": "r²SCAN+U without spin–orbit coupling or phonons, as the bare bands' conductivity masses, averaged over each edge's carriers at 300 K", "program": "The DFT code and BoltzTraP2 26.3.1"}, "notes": ["A carrier's mass is the harmonic mean over directions.", "The distance to the next band is the least at one k-point, among the states within 0.1 eV of the edge.", "The moments are held in their order, which a real crystal may have lost at 300 K. Another order, even of nearly the same energy, can halve or double a heavy mass.", "Values are capped at 50 mₑ. A heavier mass is only rough, and the interpolation's noise can make it far too light.", "These masses can depend strongly on the U, and with the same U two codes differed by a quarter in one of our tests. Real carriers in such a crystal may hop as small polarons, which are left out.", "The remaining notes are on the crystal's structure and ground state.", "In our tests on oxides, the gap in r²SCAN with a U missed measured ones by 0.5 eV on average, and was about as often too wide as too narrow.", "r²SCAN+U can choose the wrong magnetic order, or give one to a crystal that really has none."], "caution": "Some of these results are doubtful; see the notes after them.", "structure": {"cell": {"a": 5.49, "b": 6.703, "c": 13.4, "alpha": 88.83, "beta": 89.27, "gamma": 66.21}, "sites": [["Sr", "1a", 0, 0, 0], ["Sr", "1a", 0.0038, 0.9513, 0.2994], ["Sr", "1a", 0.2326, 0.5037, 0.5331], ["Sr", "1a", 0.2986, 0.4147, 0.9623], ["Sr", "1a", 0.4734, 0.0223, 0.7739], ["Sr", "1a", 0.5196, 0.9182, 0.5095], ["Sr", "1a", 0.7375, 0.5189, 0.2899], ["Sr", "1a", 0.761, 0.4501, 0.7537], ["Mg", "1a", 0.2277, 0.5306, 0.1675], ["Mn", "1a", 0.1257, 0.7232, 0.7865], ["Mn", "1a", 0.3728, 0.2368, 0.3071], ["Mn", "1a", 0.5148, 0.9794, 0.1495], ["Mn", "1a", 0.6482, 0.6878, 0.9867], ["Mn", "1a", 0.8598, 0.2391, 0.4949], ["Mn", "1a", 0.9906, 0.9775, 0.6393], ["O", "1a", 0.0248, 0.9093, 0.5014], ["O", "1a", 0.1079, 0.2219, 0.3956], ["O", "1a", 0.1088, 0.2003, 0.6006], ["O", "1a", 0.1714, 0.2357, 0.1876], ["O", "1a", 0.2184, 0.5476, 0.3125], ["O", "1a", 0.2724, 0.4209, 0.7846], ["O", "1a", 0.3293, 0.7612, 0.672], ["O", "1a", 0.3731, 0.7345, 0.8736], ["O", "1a", 0.3935, 0.6808, 0.0857], ["O", "1a", 0.4861, 0.0212, 0.008], ["O", "1a", 0.5135, 0.922, 0.2938], ["O", "1a", 0.6102, 0.2112, 0.4086], ["O", "1a", 0.6106, 0.2479, 0.209], ["O", "1a", 0.6549, 0.1989, 0.6063], ["O", "1a", 0.7117, 0.5329, 0.4881], ["O", "1a", 0.8058, 0.3904, 0.9605], ["O", "1a", 0.8652, 0.762, 0.6755], ["O", "1a", 0.8661, 0.7607, 0.1358], ["O", "1a", 0.8849, 0.7428, 0.8911], ["O", "1a", 0.9626, 0.0453, 0.776]], "relaxed_in": "r²SCAN+U (U = 1.7 eV on Mn)", "starting_structure": "a calculated one from the Materials Project"}, "values": {"electron_mass_mₑ": 6.6, "electron_masses_by_direction_mₑ": {"along a": 2.2, "at 18° from [01−1]": "over 50", "at 27° from [1−1−1]": "over 50"}, "electron_density_of_states_mass_mₑ": 6.1, "effective_density_of_conduction_states_at_300_K_per_cm3": 3.8e+20, "distance_to_the_next_conduction_band_of_its_spin_eV": 0.07, "hole_mass_mₑ": "over 50", "hole_masses_by_direction_mₑ": {"along a": 28, "at 9° from [01−1]": "over 50", "at 24° from the normal to the ac plane": "over 50"}, "hole_density_of_states_mass_mₑ": 14, "effective_density_of_valence_states_at_300_K_per_cm3": 1.3e+21, "distance_to_the_next_valence_band_of_its_spin_eV": 0.2}, "ground_state": {"method": "r²SCAN+U", "program": "dft", "energy_above_hull_meV_per_atom": 72, "magnetic_order": "antiferromagnetic"}, "notes_on_the_results": {"notes": ["Electrons: 2.21 mₑ along a, 1800 at 18° from [01−1] and 2600 at 27° from [1−1−1], with a harmonic mean of 6.62. Their density-of-states mass, with all bands and valleys, is 6.12 mₑ. At the edge's own wavevector, the next band of its spin lies 0.21 eV higher. Among the states within 0.1 eV of the edge, that vertical distance falls to about 0.07 eV.", "Holes: 27.8 mₑ along a, 450 at 9° from [01−1] and 2500 at 24° from the normal to the ac plane, with a harmonic mean of 78. Their density-of-states mass, with all bands and valleys, is 14.2 mₑ. At the edge's own wavevector, the next band of its spin lies 0.20 eV lower. Among the states within 0.1 eV of the edge, that vertical distance is no smaller.", "The magnetic cell is twice as large as the crystal's primitive cell. That folds the bands, so the next band can be the same one, brought from another wavevector."], "on_the_method": {"known_error": "We have no test on magnets or on bands as narrow as its electrons' and holes', whose masses depend strongly on the functional and the U, and whose real carriers often hop as small polarons."}}, "run_times": {"this_property": ["r²SCAN+U single point with band energies, 6 runs (70 atoms, 60 k-points, spin-polarised): from 3.8 min (bands at 37 k-points) to 14 min (bands at 160 k-points) on 16 vCPUs (AMD EPYC), summing to 65 min.", "BoltzTraP2, band interpolation and Boltzmann transport (70 atoms, 14 bands, 88 irreducible k-points): 4 s on 4 vCPUs (AMD EPYC).", "Together these used 17 vCPU-hours."]}}